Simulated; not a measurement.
{"formula": "SrPd3Ge2", "space_group": "Imma", "property": "electric field gradients and quadrupole couplings", "method": {"name": "r²SCAN", "program": "our DFT code", "known_error": "In our tests on 74 crystals, 83 quadrupole couplings of various elements lay typically 10% from the measured ones, and within 25% four times in five, though small ones can be far off."}, "notes": ["The gradients are for atoms at rest. Vzz is the tensor's principal value of largest size. A coupling is the size of eQVzz/h, for the isotope's tabulated quadrupole moment Q (Stone, IAEA, INDC(NDS)-0833, 2021). A site's number counts its element's sites in the structure's order."], "caution": "Some of these results are doubtful; see the notes after them.", "structure": {"cell": {"a": 7.412, "b": 10.33, "c": 5.853}, "sites": [["Sr", "4e", 0, 0.25, 0.7136], ["Pd", "4c", 0.25, 0.25, 0.25], ["Pd", "8f", 0.2952, 0, 0], ["Ge", "8h", 0, 0.0815, 0.189]], "relaxed_in": "r²SCAN", "starting_structure": "a guess, made by putting other elements into another crystal's structure, and relaxing or resizing it with learned potentials"}, "values": {"sites": {"Sr": {"Vzz_1e21_V_per_m2": 7.34, "asymmetry": 0.2, "isotope": "87Sr", "quadrupole_coupling_size_MHz": 54.1, "highest_NQR_line_MHz": 8.99}, "Pd1": {"Vzz_1e21_V_per_m2": 4.86, "asymmetry": 0.19, "isotope": "105Pd", "quadrupole_coupling_size_MHz": 77.5, "highest_NQR_line_MHz": 23.1}, "Pd2": {"Vzz_1e21_V_per_m2": 2.85, "asymmetry": 0.6, "isotope": "105Pd", "quadrupole_coupling_size_MHz": 45.4, "highest_NQR_line_MHz": 12.8}, "Ge": {"Vzz_1e21_V_per_m2": 6.95, "asymmetry": 0.39, "Vzz_axis": "at 81° to its shortest bond (to Pd)", "isotope": "73Ge", "quadrupole_coupling_size_MHz": 33.0, "highest_NQR_line_MHz": 5.42}}}, "ground_state": {"method": "r²SCAN", "program": "our DFT code", "energy_above_hull_meV_per_atom": 11, "magnetic_order": "none"}, "notes_on_the_results": {"notes": ["By Löwdin's projections, Ge's p orbital along the axis of Vzz holds 0.89 electrons, and the two across it 1.02 each on average. These counts move charge from anions to cations, so they compare only between sites with like neighbours, and to about 0.03 electron. In our tests an imbalance of under 0.2 electron followed the gradient poorly.", "The gradient at Pd1 and Pd2 is what is left of large parts that cancel. In our repeats of gradients over 0.3 × 10²¹ V/m² that passed our other checks, our DFT code's and VASP's sizes differed by over a quarter at 3 of 36 sites of Pd and 12 of 55 of Pt.", "At Sr, Pd1 and Pd2, a coarser mesh of k-points may change the gradient by up to a quarter, or by 0.04 × 10²¹ V/m² where it is small.", "The remaining notes are on the crystal's structure and ground state.", "Another structure of this formula, one from Alexandria in space group C2/m, lies 6 meV per atom below the crystal."]}, "run_times": {"this_property": ["Our DFT code, r²SCAN single point with electric field gradients, 2 runs (12 atoms): 16 s (540 k-points) and 21 s (1,008 k-points) on 16 vCPUs (AMD EPYC).", "Our DFT code, r²SCAN single point (12 atoms, 540 k-points): 23 s on 16 vCPUs (AMD EPYC).", "Together these used 16 vCPU-minutes."]}}